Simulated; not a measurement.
{"material": "amorphous La₀.₇Ba₀.₃O₁.₁₆N₀.₁₃ on GaN", "family": "amorphous insulators on GaN and silicon carbide", "design": {"channel": "GaN", "host": "La", "guest": "Ba", "share": 0.3, "nitrogen": 0.1}, "what": "one cell of amorphous La₀.₇Ba₀.₃O₁.₁₆N₀.₁₃", "formula": "Ba12La28N6O45", "method": "Quenched from the melt with the learned potential PET-MAD, which also gave the vibrations, and relaxed with its cell in r²SCAN (our DFT code). The gap with vibrations is from one snapshot, so its difference from the gap at rest is noisy. A gap is at Γ. It passes over one filled level for every 20 anions, and up to as many empty ones that are spread over fewer than ten atoms. The optical permittivity is from r²SCAN in VASP.", "check_against_measurements": {"summary": "Barriers for holes were compared with 18 photoemission values from three groups, mostly of simple oxides on GaN. A change of insulator within one group's values was 0.63 eV off, against 1.03 eV for predicting no change, but among the metal oxides alone it was hardly better than predicting no change. Barriers for electrons failed the same check (1.6 eV off, no better than no change), and oxynitrides, the interface's own dipole and the other properties are unchecked.", "properties": {"barrier for holes": {"bar": "missed, with an error in a change of 0.63 eV, where 0.5 was allowed and predicting no change gives 1.03", "least_change_taken_as_resolved": "0.65 eV"}}, "failed": {"barrier for electrons": "an error in a change of 1.63 eV, against a bar of 0.50 and 1.60 for predicting no change"}}, "known_limit": "Against 12 measured cases on GaN and SiC, ten of this method's conduction edges were within about 0.8 eV, as often high as low. MgO's was about 3 eV too low, and that of an oxide of Al and Ti 1.5 eV too high. So a change in the barrier for electrons between insulators was no better than predicting none.", "caveats": ["By our own rule, a cell is partly crystallised if its cations' strongest Bragg peak is over half a perfect crystal's. Glassy ones have 0.15 to 0.4 of it, and some lie between.", "The hybrid's gaps of these glasses can miss those of real films by about 2 eV either way. Silica's is 9.9 eV against a measured 8.9 (Afanas'ev and Stesmans, 2000), and MgO's barriers on GaN are 2.3 eV for holes and 0.1 for electrons, against a measured 1.2 and 2.8 (Supardan and colleagues, 2019)."], "quench_ps": 13.8, "partly_crystallised": true, "density_g_cm3": 5.332, "optical_permittivity_zz": 3.956, "gap_ev": {"r2scan": 1.748, "hse06": 2.47, "dielectric_dependent_pbe0": 3.205, "dielectric_dependent_pbe0_with_vibrations": 3.154}, "cations": {"Ba": {"anions_around": 4.833, "median_bond_angstrom": 2.653}, "La": {"anions_around": 5.214, "median_bond_angstrom": 2.416}}, "largest_force_left_ev_angstrom": 0.043, "structure_from_learned_potential": {"lattice_angstrom": [[12.476, 0.0, 0.0], [0.0, 12.476, 0.0], [0.0, 0.0, 12.476]], "sites_fractional": [["La", 0.9245, 0.5285, 0.7728], ["O", 0.2291, 0.3305, 0.6556], ["O", 0.4458, 0.1087, 0.7259], ["Ba", 0.6162, 0.1887, 0.434], ["La", 0.6834, 0.3195, 0.9072], ["N", 0.8995, 0.6632, 0.9337], ["Ba", 0.2039, 0.5292, 0.6346], ["O", 0.3591, 0.7887, 0.3174], ["O", 0.3381, 0.7763, 0.6198], ["O", 0.7985, 0.56, 0.4574], ["La", 0.4611, 0.4168, 0.408], ["Ba", 0.1276, 0.8864, 0.3701], ["La", 0.5237, 0.8924, 0.2993], ["O", 0.3414, 0.5658, 0.8073], ["La", 0.1809, 0.2066, 0.5264], ["La", 0.8005, 0.8783, 0.1873], ["O", 0.688, 0.0034, 0.2618], ["La", 0.4252, 0.7015, 0.478], ["Ba", 0.1872, 0.3762, 0.2829], ["O", 0.8173, 0.5272, 0.2046], ["O", 0.3738, 0.7218, 0.0101], ["La", 0.9752, 0.6372, 0.2072], ["O", 0.3273, 0.5491, 0.4254], ["O", 0.8143, 0.2864, 0.3587], ["O", 0.2016, 0.0849, 0.7031], ["O", 0.5975, 0.449, 0.2829], ["N", 0.0549, 0.5481, 0.3351], ["Ba", 0.1806, 0.5524, 0.9513], ["La", 0.5434, 0.8261, 0.0024], ["La", 0.0289, 0.8077, 0.9531], ["La", 0.5943, 0.0164, 0.7875], ["La", 0.6827, 0.6233, 0.3314], ["N", 0.79, 0.393, 0.7587], ["O", 0.1294, 0.7278, 0.122], ["La", 0.9138, 0.1445, 0.4274], ["O", 0.9607, 0.1553, 0.8313], ["O", 0.9329, 0.9516, 0.0818], ["La", 0.3636, 0.2897, 0.0518], ["La", 0.3065, 0.0499, 0.8469], ["La", 0.746, 0.9187, 0.5157], ["O", 0.319, 0.2697, 0.4008], ["O", 0.1997, 0.9876, 0.2129], ["O", 0.2212, 0.0415, 0.4466], ["Ba", 0.3694, 0.983, 0.5752], ["O", 0.4402, 0.9077, 0.8533], ["O", 0.6137, 0.7902, 0.4211], ["O", 0.8675, 0.7507, 0.307], ["O", 0.2343, 0.219, 0.1679], ["La", 0.1138, 0.2609, 0.7918], ["La", 0.7314, 0.3626, 0.1991], ["La", 0.943, 0.4344, 0.4328], ["O", 0.1938, 0.9456, 0.9622], ["O", 0.003, 0.5355, 0.5905], ["O", 0.7188, 0.1512, 0.8191], ["O", 0.4953, 0.3282, 0.911], ["O", 0.8264, 0.6699, 0.6722], ["Ba", 0.6733, 0.5139, 0.617], ["La", 0.9218, 0.6947, 0.5111], ["La", 0.2788, 0.8611, 0.1033], ["La", 0.331, 0.1132, 0.2907], ["La", 0.8348, 0.2188, 0.6909], ["O", 0.055, 0.281, 0.401], ["N", 0.9336, 0.8874, 0.5084], ["O", 0.9092, 0.9065, 0.8422], ["O", 0.3127, 0.4599, 0.0965], ["O", 0.4735, 0.0322, 0.405], ["N", 0.6698, 0.9668, 0.9708], ["O", 0.6332, 0.6867, 0.9083], ["O", 0.2415, 0.2094, 0.9216], ["O", 0.4556, 0.9513, 0.1292], ["La", 0.8406, 0.0567, 0.9449], ["Ba", 0.0199, 0.9837, 0.6842], ["Ba", 0.1032, 0.1002, 0.0742], ["La", 0.7726, 0.7819, 0.8063], ["O", 0.997, 0.1846, 0.5939], ["O", 0.4763, 0.2052, 0.1806], ["O", 0.1467, 0.7243, 0.8339], ["O", 0.6609, 0.752, 0.1573], ["N", 0.7694, 0.1074, 0.5367], ["O", 0.5455, 0.3476, 0.5524], ["Ba", 0.4266, 0.31, 0.7158], ["Ba", 0.4774, 0.5381, 0.9625], ["O", 0.6725, 0.4514, 0.0342], ["Ba", 0.2809, 0.6197, 0.2322], ["La", 0.752, 0.6134, 0.0387], ["La", 0.3255, 0.7496, 0.806], ["La", 0.6046, 0.0922, 0.1129], ["O", 0.0822, 0.4385, 0.8196], ["O", 0.6784, 0.8909, 0.6833], ["O", 0.7411, 0.2117, 0.061], ["O", 0.5523, 0.5744, 0.4671]]}, "structure_after_r2scan": {"lattice_angstrom": [[12.378, -0.349, 0.145], [-0.349, 12.766, -0.055], [0.145, -0.055, 12.509]], "sites_fractional": [["La", 0.9259, 0.5259, 0.7699], ["O", 0.2264, 0.3286, 0.6496], ["O", 0.443, 0.0897, 0.7226], ["Ba", 0.6155, 0.1938, 0.4376], ["La", 0.6814, 0.3118, 0.9075], ["N", 0.9045, 0.6646, 0.9281], ["Ba", 0.2081, 0.5211, 0.6352], ["O", 0.3528, 0.7926, 0.3484], ["O", 0.3432, 0.7831, 0.6259], ["O", 0.8008, 0.5572, 0.4557], ["La", 0.4598, 0.4184, 0.4135], ["Ba", 0.1483, 0.8748, 0.3421], ["La", 0.5165, 0.8975, 0.3108], ["O", 0.3395, 0.5708, 0.8074], ["La", 0.1756, 0.2064, 0.5158], ["La", 0.8081, 0.8754, 0.211], ["O", 0.6941, 0.0003, 0.2715], ["La", 0.4279, 0.6956, 0.4867], ["Ba", 0.1971, 0.3834, 0.2784], ["O", 0.8161, 0.5309, 0.1981], ["O", 0.3872, 0.7121, 0.0341], ["La", 0.9826, 0.6368, 0.2047], ["O", 0.331, 0.546, 0.4219], ["O", 0.8097, 0.2906, 0.3552], ["O", 0.198, 0.0885, 0.6864], ["O", 0.5969, 0.4519, 0.2846], ["N", 0.0595, 0.5398, 0.3177], ["Ba", 0.183, 0.5617, 0.9545], ["La", 0.5564, 0.8173, 0.0231], ["La", 0.0246, 0.8185, 0.9573], ["La", 0.582, 0.0073, 0.8032], ["La", 0.6861, 0.6207, 0.3354], ["N", 0.7916, 0.3865, 0.76], ["O", 0.142, 0.7429, 0.1359], ["La", 0.9049, 0.1538, 0.4168], ["O", 0.9567, 0.1555, 0.8255], ["O", 0.9283, 0.9495, 0.0882], ["La", 0.3626, 0.2911, 0.0435], ["La", 0.2874, 0.0507, 0.8361], ["La", 0.7294, 0.9222, 0.5251], ["O", 0.3203, 0.2709, 0.3947], ["O", 0.2166, 0.9852, 0.1955], ["O", 0.2099, 0.0443, 0.4305], ["Ba", 0.3503, 0.9826, 0.5634], ["O", 0.416, 0.9127, 0.8913], ["O", 0.6093, 0.7865, 0.4156], ["O", 0.8835, 0.7443, 0.3134], ["O", 0.2347, 0.2222, 0.1657], ["La", 0.1108, 0.2676, 0.7902], ["La", 0.7284, 0.3676, 0.1956], ["La", 0.9477, 0.4377, 0.4298], ["O", 0.1701, 0.9665, 0.96], ["O", 0.0079, 0.5382, 0.5895], ["O", 0.7143, 0.1428, 0.8209], ["O", 0.4947, 0.3321, 0.8973], ["O", 0.8238, 0.6572, 0.675], ["Ba", 0.675, 0.5013, 0.618], ["La", 0.9206, 0.6958, 0.5135], ["La", 0.2855, 0.8695, 0.0654], ["La", 0.3325, 0.1183, 0.2814], ["La", 0.8313, 0.2148, 0.6894], ["O", 0.052, 0.2862, 0.3946], ["N", 0.9021, 0.8764, 0.5311], ["O", 0.9088, 0.907, 0.8451], ["O", 0.3126, 0.4589, 0.0878], ["O", 0.4686, 0.0425, 0.4012], ["N", 0.6666, 0.9693, 0.9789], ["O", 0.6357, 0.6887, 0.9095], ["O", 0.2424, 0.2117, 0.9096], ["O", 0.4652, 0.9392, 0.14], ["La", 0.8386, 0.0544, 0.9458], ["Ba", 0.0053, 0.9947, 0.6767], ["Ba", 0.0978, 0.0991, 0.0842], ["La", 0.7747, 0.7773, 0.7974], ["O", 0.9923, 0.1869, 0.586], ["O", 0.4758, 0.1994, 0.1582], ["O", 0.183, 0.7506, 0.878], ["O", 0.676, 0.748, 0.1584], ["N", 0.7654, 0.1104, 0.5344], ["O", 0.5422, 0.3441, 0.5544], ["Ba", 0.4213, 0.2887, 0.7117], ["Ba", 0.4795, 0.5346, 0.9538], ["O", 0.6756, 0.4477, 0.0296], ["Ba", 0.2961, 0.6325, 0.2222], ["La", 0.7547, 0.6121, 0.0349], ["La", 0.3496, 0.7503, 0.8053], ["La", 0.6114, 0.087, 0.1226], ["O", 0.0855, 0.4435, 0.8165], ["O", 0.6626, 0.8844, 0.6979], ["O", 0.7439, 0.2139, 0.0628], ["O", 0.5548, 0.5727, 0.4763]]}, "run_times": ["r²SCAN and HSE06 on the channel's crystal in our DFT code (4 atoms): 11 s on 16 vCPUs (Intel Xeon).", "melt, quench and vibrations of the glass with PET-MAD, 6 runs (91 atoms): 1,677 to 2,306 s each on 4 vCPUs (AMD EPYC).", "r²SCAN relaxation of the glass in our DFT code, 6 runs (91 atoms): 162 to 432 s each on 16 vCPUs (AMD EPYC).", "levels of the glass in our DFT code, once with HSE06 and twice with dielectric-dependent PBE0, 6 runs (91 atoms): 323 to 631 s each on 16 vCPUs (AMD EPYC, Intel Xeon).", "melt and quench of the insulator on the channel with PET-MAD, 10 runs (268 atoms): 1,029 to 1,307 s each on 16 vCPUs (AMD EPYC, Intel Xeon).", "r²SCAN relaxation of the stack in our DFT code, 10 runs (358 atoms): 549 to 4,227 s each on 16 vCPUs (AMD EPYC, Intel Xeon)."]}